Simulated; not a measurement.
{"formula": "Pd5InS", "space_group": "P4/mmm", "property": "orbital make-up of the electronic states", "method": {"name": "r²SCAN, with Löwdin's projections of the states", "program": "our DFT code", "known_error": "In our tests on 61 crystals, our DFT code and VASP agreed within 0.05 eV on a centre and 1 point on a share nine times in ten, but another choice of orbitals often changes a share by 10 to 60% of itself, and typically moves a centre by 0.1 eV, or by 0.3 for an early metal's d and 0.7 for a metal's p."}, "notes": ["Our DFT code projects the states on free atoms' orbitals, made orthogonal by Löwdin's method, and our own script averages over energy, so counts and shares are approximate.", "A shell's centre is the mean energy of the middle 80% of its filled states, over all its element's atoms, and its marks are the means around their 10% and 90% points. Its count includes its share of the bonds, so a formally empty shell has one too.", "Energies are from the Fermi level, and states are counted down to −12 eV, or −17 for In 5s, In 5p and S 3p. A shell may have gaps between its marks, so its centre is a mean and needn't be a level. Weight in a distant band can pull a mark far out, and the centre too.", "Densities of states are of both spins, and are converged to about 5%, except beside narrow peaks and in dips. Those at the Fermi level are averaged over about 0.1 eV, so beside a steep edge they take in its tail.", "The rest of the states lies in shells that aren't named, such as most elements' outer s, or in no orbital, as between the atoms. Most metals' empty p shells aren't projected on, so their neighbours' counts and shares take in part of that weight.", "These states are calculated without spin–orbit coupling, which would split In 5p."], "values": {"filled_shells": {"Pd 4d": {"electrons_per_atom": 9.3, "centre_eV": -3.09, "lower_mark_eV": -5.2, "upper_mark_eV": -1.4}, "In 5s": {"electrons_per_atom": 1.1, "centre_eV": -6.41, "lower_mark_eV": -8.2, "upper_mark_eV": -1.2}, "In 5p": {"electrons_per_atom": 1.9, "centre_eV": -4.01, "lower_mark_eV": -6.1, "upper_mark_eV": -1.5}, "S 3p": {"electrons_per_atom": 4.4, "centre_eV": -6.03, "lower_mark_eV": -7.4, "upper_mark_eV": -1.3}}, "states_at_the_fermi_level_per_eV_per_atom": 0.45, "mean_states_per_eV_per_atom_in_ranges_from_the_fermi_level": {"−1.5 to 0 eV": 0.62, "−0.3 to 0 eV": 0.34, "0 to 0.3 eV": 0.51, "0 to 1.5 eV": 0.4}, "shares_at_the_fermi_level_percent": {"Pd 4d": 60, "S 3p": 19, "In 5p": 7, "In 5s": 2, "the rest": 12}, "states_at_the_fermi_level_per_eV_per_atom_of_its_element": {"Pd 4d": 0.38, "In 5s": 0.049, "In 5p": 0.22, "S 3p": 0.6}}, "structure": {"cell": {"a": 3.996, "c": 6.929}, "sites": [["Pd", "1a", 0, 0, 0], ["Pd", "4i", 0, 0.5, 0.2906], ["In", "1c", 0.5, 0.5, 0], ["S", "1b", 0, 0, 0.5]], "relaxed_in": "r²SCAN", "starting_structure": "a calculated one from the Alexandria database"}, "ground_state": {"method": "r²SCAN", "program": "our DFT code", "energy_above_hull_meV_per_atom": 13, "magnetic_order": "none"}, "notes_on_the_results": {"notes": ["Within 1.5 eV of the Fermi level the density of states, per eV and atom and averaged over about 0.1 eV, is highest (1.30) at −1.30 eV. Within 1.5 eV of the Fermi level it is lowest (0.20) at −0.55 eV."]}, "run_times": {"this_property": ["Our DFT code, r²SCAN single point with density of states (7 atoms, 405 k-points, 2,890-point k-mesh for the density of states): 40 s on 4 vCPUs (AMD EPYC)."]}}